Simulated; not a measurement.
{"formula": "TaV2W2Si10", "space_group": "I4/mmm", "property": "plasma frequency and Fermi velocity", "method": {"name": "r²SCAN", "program": "The DFT code and BoltzTraP2 26.3.1", "known_error": "In our tests on 28 metals, its plasma frequencies missed the measured ones by 13% in the median and were mostly too high, most of all in the magnets Fe and FeSn, at 1.7 and 2.6 times the measured."}, "notes": ["BoltzTraP2 interpolated the bands from 117 irreducible k-points. The sums over the Fermi surface are at 300 K, without spin–orbit coupling. The plasma frequency is Drude's, unscreened. All electrons are taken to have one mean free path λ, which isn't calculated. Correlations that make electrons heavier are left out."], "structure": {"cell": {"a": 3.186, "c": 39.288}, "sites": [["Ta", "2a", 0, 0, 0], ["V", "4e", 0, 0, 0.3986], ["W", "4e", 0, 0, 0.2002], ["Si", "4e", 0, 0, 0.0695], ["Si", "4e", 0, 0, 0.1327], ["Si", "4e", 0, 0, 0.2669], ["Si", "4e", 0, 0, 0.3339], ["Si", "4e", 0, 0, 0.4635]], "relaxed_in": "r²SCAN", "starting_structure": "a calculated one, made by putting other elements into a structure from the Materials Project or the Crystallography Open Database and relaxing it with the learned potential PET-OMat"}, "values": {"plasma_frequency_eV": 3.47, "rms_fermi_velocity_1e5_m_per_s": 4.97, "resistivity_times_mean_free_path_1e-16_ohm_m2": 21.3, "lowest_plasma_frequency_eV": 1.77, "highest_plasma_frequency_eV": 4.07, "resistivity_times_mean_free_path_along_best_axis_1e-16_ohm_m2": 15.9, "resistivity_times_mean_free_path_along_worst_axis_1e-16_ohm_m2": 65.8}, "ground_state": {"method": "r²SCAN", "program": "dft", "energy_above_hull_meV_per_atom": 46, "magnetic_order": "none"}, "notes_on_the_results": {"notes": ["The plasma frequency is 4.07 eV in the ab plane and 1.77 along c, with a root mean square of 3.47. On their own k-mesh, these sums have 0.25 states per eV and atom at the Fermi level.", "The resistivity times λ is 15.9 × 10⁻¹⁶ Ω m² in the ab plane and 65.8 along c, with a harmonic mean of 21.3."]}, "run_times": {"this_property": ["r²SCAN single point with band energies, 3 runs (15 atoms, 225 k-points): from 4 s (bands at 51 k-points) to 15 s (bands at 320 k-points) on 16 vCPUs (AMD EPYC), summing to 29 s.", "BoltzTraP2, band interpolation and Boltzmann transport, 2 runs (15 atoms, 7 bands): 5 s (51 irreducible k-points) and 5 s (117 irreducible k-points) on 4 vCPUs (AMD EPYC).", "Together these used 8.4 vCPU-minutes."]}}